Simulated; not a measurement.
{"formula": "AgAu4Zn3", "space_group": "P4/mmm", "property": "optical response and colour of a metal", "method": {"name": "r²SCAN", "program": "dft", "known_error": "In our tests on 21 metals, its reflectance near 633 nm missed the measured one by 4 percentage points in the median, but by 19 to 28 in copper, TiN and AuAl₂, and in an earlier test by 38 in VN."}, "notes": ["The spectrum is that of independent particles, without local fields or spin–orbit coupling. The free electrons' damping isn't calculated, but taken as 0.1 eV. The transitions between bands are smeared by 0.1 eV, and their lifetimes, which would smooth peaks and dips, are left out.", "A reflectance is a flat surface's at normal incidence, and the colour is that of its mirror reflection in daylight. They and ε are means over polarisations. The film is free-standing and has that mean ε, and the sunlight is AM1.5G. The sphere is far smaller than the wavelength, and a value for a range is a mean over photon energy.", "r²SCAN puts the filled d bands of Au too high, so any transitions from them begin too low, in a true metal by some tenths of an eV.", "The lowest plasmon is taken as the first energy at which ε₁ rises through zero with an ε₂ under 2, or under 5 if that zero is sharp."], "values": {"unscreened_plasma_energy_of_free_electrons_eV": 8.56, "least_unscreened_plasma_energy_over_polarisations_eV": 8.2, "polarisation_of_plasmon_and_onset": "none, as they are those of the mean ε", "lowest_plasmon_eV": null, "interband_onset_eV": null, "reflectance_percent": {"450 nm": 67, "550 nm": 73, "633 nm": 81, "650 nm": 83}, "permittivity_at_633_nm": {"ε1": -15, "ε2": 7.9}, "interband_ε2": {"0.5 eV": 80, "0.75 eV": 29, "1 eV": 13, "1.25 eV": 8.6, "1.5 eV": 5.2, "2 eV": 7.1, "3 eV": 6.6, "5 eV": 4.3}, "plasmonic_quality_−ε1/ε2_at_633_nm": 1.9, "colour_CIELAB": {"L*": 89, "a*": 3, "b*": 6, "C*": 7}, "sunlight_absorbed_by_an_opaque_piece_percent": 17, "daylight_through_a_10_nm_film_percent": 37, "width_of_hyperbolic_range_eV": 0.0, "absorption_of_a_small_sphere_in_water_um2_per_um3": {"400 to 700 nm": 22, "700 to 1350 nm": 1.1}, "mean_interband_ε2_from_800_to_2500_nm": 21}, "structure": {"cell": {"a": 4.267, "c": 7.083}, "sites": [["Ag", "1a", 0, 0, 0], ["Au", "4i", 0, 0.5, 0.2642], ["Zn", "1b", 0, 0, 0.5], ["Zn", "1c", 0.5, 0.5, 0], ["Zn", "1d", 0.5, 0.5, 0.5]], "relaxed_in": "r²SCAN", "starting_structure": "a calculated one from the Alexandria database"}, "ground_state": {"method": "r²SCAN", "program": "dft", "energy_above_hull_meV_per_atom": 18, "magnetic_order": "none"}, "notes_on_the_results": {"notes": ["The free electrons' plasma energy is 8.56 eV (8.7 across c and 8.2 along c). The mean ε₁ first rises through zero at 6.63 eV, but with an ε₂ of 3.6 that is too damped to count as a plasmon. With such a loss a zero counts only if its width is under a fifth of its energy, and this one's width is more than that energy. The mean ε has no plasmon up to 23 eV.", "Up to 8 eV, the mean ε₂ of the transitions between bands has a local peak of 8.2 at 2.5 eV. It is already over 1 at 0.3 eV, the lowest energy that is looked at, so no onset is given.", "At 633 nm, depending on the polarisation, it reflects 83% across c and 77% along c, a contrast of 5 points by the unrounded values.", "The absorption of a small sphere of it in water has no strong, clear peak between 0.5 and 5 eV, but rises to 84 μm² per μm³ by 5 eV. The sphere's plasmon needs ε₁ near −3.5 and a small ε₂.", "From 6.49 eV to 7.24 eV, ε₁ is negative for one polarisation and positive for another. But to count as hyperbolic it has to be larger in size than ε₂ in both, and no such range is 0.05 eV wide. Within that stretch it comes nearest at 6.88 eV, where ε is 0.16 + 3.6i across c and −0.21 + 3.5i along c."]}, "run_times": {"this_property": ["r²SCAN single point with independent-particle optics (8 atoms, 486 k-points, 108 bands, k·p interpolation between the k-points): 87 s on 4 vCPUs (AMD EPYC)."]}}